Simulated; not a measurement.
{"formula": "La3CoSi3", "space_group": "C2/m", "property": "band gap", "method": {"name": "HSE06, without phonons or spin–orbit coupling", "program": "dft", "known_error": "In our tests HSE06 closed several narrow gaps, of up to 0.3 eV, and an optical one of 0.75 eV. A zero can also be false where the real crystal has a lower symmetry."}, "notes": ["The remaining notes are on the crystal's structure and ground state.", "r²SCAN puts the magnetic metals Cr, Fe and Co too low in energy beside many of their compounds, so one that has been made can seem unstable, most of all where that element is among its competing phases.", "r²SCAN can give a metal moments that are too large, or that the real one lacks, and can choose the wrong order."], "values": {"band_gap_eV": 0.0}, "structure": {"cell": {"a": 11.485, "b": 4.335, "c": 14.144, "beta": 111.78}, "sites": [["La", "4i", 0.0285, 0, 0.3862], ["La", "4i", 0.1055, 0, 0.9202], ["La", "4i", 0.2499, 0, 0.2262], ["Co", "4i", 0.2634, 0, 0.5902], ["Si", "4i", 0.3287, 0, 0.4528], ["Si", "4i", 0.4017, 0, 0.9234], ["Si", "4i", 0.4365, 0, 0.757]], "relaxed_in": "r²SCAN", "starting_structure": "a guess, made by putting other elements into a known structure and scaling its cell"}, "ground_state": {"method": "r²SCAN", "program": "dft", "energy_above_hull_meV_per_atom": 64, "band_gap_eV": 0.0, "magnetic_order": "antiferromagnetic"}, "notes_on_the_results": {"notes": ["HSE06's result is from a start with a U on the d or f orbitals (but none in the result), which ends 3 meV per atom below the usual start, with no atom moved."]}, "run_times": {"this_property": ["HSE06 single point with band energies, 2 runs (28 atoms, 18 k-points, bands at 14 k-points, spin-polarised): 1.9 to 2.0 min each on 32 vCPUs (AMD EPYC).", "HSE06 single point (28 atoms, 18 k-points, spin-polarised): 69 s on 32 vCPUs (AMD EPYC).", "Together these used 2.7 vCPU-hours."]}}